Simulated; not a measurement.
{"formula": "NiGaTe2", "space_group": "I-42d", "property": "magnetic ground state among collinear orders", "method": {"name": "r²SCAN+rVV10", "program": "dft", "known_error": "On metals of V to Ni other than oxides and halides in our tests, it told rightly whether a magnet has a net moment or is an antiferromagnet in 82 of 96, made strong magnets' net moments 14% too large on average, and gave moments to 13 of 22 that have no magnetic order. Its competing phases and elements may have used any of our builds. Put on one zero, their energies agreed within 0.13 meV per atom in nine of ten, but about one magnetic run in fifty ended in another state."}, "notes": ["The moments are spins alone, and a site's is that within a sphere whose radius is about 0.4 of its atom's shortest bond.", "The values with spin–orbit coupling rest on a further run, with no atom moved and the spins started along c. All the others leave it out.", "Moments that are too large can reverse the polarisation's sign, as they do in iron.", "In our tests, without rVV10, r²SCAN made most magnetic metals' net moments too large, a few by over half. A weak moment can be several times too large, and even a large one may not be real."], "caution": "Some of these results are doubtful; see the notes after them.", "structure": {"cell": {"a": 5.918, "c": 11.74}, "sites": [["Ni", "4a", 0, 0, 0], ["Ga", "4b", 0, 0, 0.5], ["Te", "8d", 0.2214, 0.25, 0.125]], "relaxed_in": "r²SCAN+rVV10", "starting_structure": "a calculated one from the Alexandria database"}, "values": {"magnetic_order": "ferromagnetic", "kind_of_order_is_decided_in_this_method": true, "net_moment_μB_per_formula_unit": 0.49, "magnetisation_T": 0.056, "site_moments_μB": {"Ni": 0.37}, "spin_polarisation_at_fermi_level_percent": -26, "with_spin_orbit": {"sizes_of_spin_moments_μB": {"Ni": 0.4}, "net_spin_moment_μB_per_formula_unit": 0.53}, "without_it_on_the_same_k_points": {"sizes_of_spin_moments_μB": {"Ni": 0.4}, "net_spin_moment_μB_per_formula_unit": 0.54}, "list_of_orders": [{"order": "parallel spins (0.5 μB on Ni)", "energy_meV_per_magnetic_atom": 0}, {"order": "spins opposed in half of the Ni–Ni pairs at 4.17 Å and all at 5.93 Å", "energy_meV_per_magnetic_atom": 2.1}, {"order": "spins opposed in half of the Ni–Ni pairs at 4.17 Å and none at 5.93 Å", "energy_meV_per_magnetic_atom": 4.3}, {"order": "spins opposed in none of the Ni–Ni pairs at 4.17 Å and half at 5.93 Å (0.4 μB on only half of the Ni)", "energy_meV_per_magnetic_atom": 5.6}]}, "ground_state": {"method": "r²SCAN+rVV10", "program": "dft", "energy_above_hull_meV_per_atom": 114}, "notes_on_the_results": {"notes": ["By their coarse meshes of k-points, the list's energies can be several meV off.", "The polarisation is averaged over about 0.1 eV, and is negative since it favours the minority spin.", "DFT often gives a metal weak moments that the real one lacks, so this one's may not be real.", "This is the lowest state found from eight collinear starts. The list's distances and energies, per Ni, are from rougher runs with fewer k-points, on the structure relaxed from parallel spins. With the two compared states relaxed and with the full k-points, the best other state lies 4.7 meV per Ni higher. The list leaves out further states, from +12.5 up.", "The Ni ions lie on a symmetry axis and, by a rough count from the net moment, may have their d level partly filled, and no run started from a Jahn–Teller distortion that alternates from ion to ion. So r²SCAN+rVV10 could have missed a gap that needs such a distortion, or an order of the orbitals or charges."]}}